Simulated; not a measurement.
{"series": "Ions by the loss of OSiMe3 from Ga(OSiMe3)X2, in the gas", "what_changes": "the ligand X", "about": "These values are gathered from the members' own records, and the series may have further members that aren't given here. A pair of members is compared in the methods that have both. The methods disagree on it if two put it in opposite orders, each by more than any stated margin, and it's otherwise too close to tell if one is within that margin. Signs are counted likewise. A percentage is null where the mean size is within the margin. Agreement between methods doesn't show that they're right.", "quantities": [{"quantity": "the threshold at 0 K of dissociative attachment, with the electron on what is lost, in eV", "methods_and_checks": ["A threshold is the least energy that an electron has to bring for the parts at rest, with no barrier or resonance calculated, and a negative one means that the step gives out energy. Single points in PySCF, in a triple-zeta basis with diffuse functions (quadruple zeta for CCSD(T)), on ωB97X-D3(BJ) structures, with a shared spin–orbit shift and, unless the value is vertical, zero-point energy. A member may never have been made. Each ion has the lowest form that any start reached. Other isomers weren't searched for, and may lie lower. Thresholds of attachment aren't checked against measurements."], "members": [{"member": "e⁻ + GaH2(OSiMe3) → GaH2 + OSiMe3⁻ (X = H)", "ωB97M-V": 1.83, "PBE0-D3(BJ)": 1.83, "r²SCAN-D4": 1.78, "B2GP-PLYP-D3(BJ)": 1.94, "CCSD(T)": 1.87}, {"member": "e⁻ + GaMe2(OSiMe3) → GaMe2 + OSiMe3⁻ (X = Me)", "ωB97M-V": 1.94, "PBE0-D3(BJ)": 1.93, "r²SCAN-D4": 1.87, "B2GP-PLYP-D3(BJ)": 2.02}, {"member": "e⁻ + GaCl2(OSiMe3) → GaCl2 + OSiMe3⁻ (X = Cl)", "ωB97M-V": 1.51, "PBE0-D3(BJ)": 1.51, "r²SCAN-D4": 1.44, "B2GP-PLYP-D3(BJ)": 1.62}], "agreement": {"margin": 0.05, "all methods": {"on_each_member's_sign": {"agree": 3, "disagree": 0}, "on_each_pair's_order": {"agree": 3, "disagree": 0}}, "PBE0-D3(BJ) against ωB97M-V": {"on_each_member's_sign": {"agree": 3, "disagree": 0}, "on_each_pair's_order": {"agree": 3, "disagree": 0}, "mean_difference": -0.00333, "mean_absolute_difference_as_percent_of_the_mean_size": 0.2, "mean_absolute_difference_in_changes_between_members_as_percent_of_their_mean_size": 2.3}, "r²SCAN-D4 against ωB97M-V": {"on_each_member's_sign": {"agree": 3, "disagree": 0}, "on_each_pair's_order": {"agree": 3, "disagree": 0}, "mean_difference": -0.0633, "mean_absolute_difference_as_percent_of_the_mean_size": 3.6, "mean_absolute_difference_in_changes_between_members_as_percent_of_their_mean_size": 4.7}, "B2GP-PLYP-D3(BJ) against ωB97M-V": {"on_each_member's_sign": {"agree": 3, "disagree": 0}, "on_each_pair's_order": {"agree": 3, "disagree": 0}, "mean_difference": 0.1, "mean_absolute_difference_as_percent_of_the_mean_size": 5.7, "mean_absolute_difference_in_changes_between_members_as_percent_of_their_mean_size": 7.0}}}, {"quantity": "the threshold at 0 K of dissociative ionisation, in eV", "methods_and_checks": ["A threshold is the least energy that an electron has to bring for the parts at rest, with no barrier or resonance calculated, and a negative one means that the step gives out energy. Single points in PySCF, in a triple-zeta basis with diffuse functions (quadruple zeta for CCSD(T)), on ωB97X-D3(BJ) structures, with a shared spin–orbit shift and, unless the value is vertical, zero-point energy. A member may never have been made. Each ion has the lowest form that any start reached. Other isomers weren't searched for, and may lie lower. The check that follows covers only the members that are marked as within it. On 16 measured thresholds of dissociative ionisation (of halomethanes, three hydrides and three carbonyls), ωB97M-V is off by a mean of 0.25 eV (2.1%), which passes the limit of 3% that was set beforehand, as do its trends."], "members": [{"member": "e⁻ + GaH2(OSiMe3) → GaH2⁺ + OSiMe3 + 2 e⁻ (X = H)", "ωB97M-V": 11.68, "PBE0-D3(BJ)": 11.61, "r²SCAN-D4": 11.71, "B2GP-PLYP-D3(BJ)": 11.85, "CCSD(T)": 11.92}, {"member": "e⁻ + GaMe2(OSiMe3) → GaMe2⁺ + OSiMe3 + 2 e⁻ (X = Me)", "ωB97M-V": 10.72, "PBE0-D3(BJ)": 10.58, "r²SCAN-D4": 10.65, "B2GP-PLYP-D3(BJ)": 10.86}, {"member": "e⁻ + GaCl2(OSiMe3) → GaCl2⁺ + OSiMe3 + 2 e⁻ (X = Cl)", "ωB97M-V": 12.53, "PBE0-D3(BJ)": 12.43, "r²SCAN-D4": 12.48, "B2GP-PLYP-D3(BJ)": 12.69}], "agreement": {"margin": 0.05, "all methods": {"on_each_member's_sign": {"agree": 3, "disagree": 0}, "on_each_pair's_order": {"agree": 3, "disagree": 0}}, "PBE0-D3(BJ) against ωB97M-V": {"on_each_member's_sign": {"agree": 3, "disagree": 0}, "on_each_pair's_order": {"agree": 3, "disagree": 0}, "mean_difference": -0.103, "mean_absolute_difference_as_percent_of_the_mean_size": 0.9, "mean_absolute_difference_in_changes_between_members_as_percent_of_their_mean_size": 3.9}, "r²SCAN-D4 against ωB97M-V": {"on_each_member's_sign": {"agree": 3, "disagree": 0}, "on_each_pair's_order": {"agree": 3, "disagree": 0}, "mean_difference": -0.03, "mean_absolute_difference_as_percent_of_the_mean_size": 0.4, "mean_absolute_difference_in_changes_between_members_as_percent_of_their_mean_size": 5.5}, "B2GP-PLYP-D3(BJ) against ωB97M-V": {"on_each_member's_sign": {"agree": 3, "disagree": 0}, "on_each_pair's_order": {"agree": 3, "disagree": 0}, "mean_difference": 0.157, "mean_absolute_difference_as_percent_of_the_mean_size": 1.3, "mean_absolute_difference_in_changes_between_members_as_percent_of_their_mean_size": 1.7}}}, {"quantity": "the threshold at 0 K of dissociative attachment, with the electron on what remains, in eV", "methods_and_checks": ["A threshold is the least energy that an electron has to bring for the parts at rest, with no barrier or resonance calculated, and a negative one means that the step gives out energy. Single points in PySCF, in a triple-zeta basis with diffuse functions (quadruple zeta for CCSD(T)), on ωB97X-D3(BJ) structures, with a shared spin–orbit shift and, unless the value is vertical, zero-point energy. A member may never have been made. Each ion has the lowest form that any start reached. Other isomers weren't searched for, and may lie lower. Thresholds of attachment aren't checked against measurements."], "members": [{"member": "e⁻ + GaH2(OSiMe3) → GaH2⁻ + OSiMe3 (X = H)", "ωB97M-V": 3.54, "PBE0-D3(BJ)": 3.45, "r²SCAN-D4": 3.45, "B2GP-PLYP-D3(BJ)": 3.83, "CCSD(T)": 3.73}, {"member": "e⁻ + GaMe2(OSiMe3) → GaMe2⁻ + OSiMe3 (X = Me)", "ωB97M-V": 3.85, "PBE0-D3(BJ)": 3.79, "r²SCAN-D4": 3.76, "B2GP-PLYP-D3(BJ)": 4.05}, {"member": "e⁻ + GaCl2(OSiMe3) → GaCl2⁻ + OSiMe3 (X = Cl)", "ωB97M-V": 1.29, "PBE0-D3(BJ)": 1.27, "r²SCAN-D4": 1.27, "B2GP-PLYP-D3(BJ)": 1.55}], "agreement": {"margin": 0.05, "all methods": {"on_each_member's_sign": {"agree": 3, "disagree": 0}, "on_each_pair's_order": {"agree": 3, "disagree": 0}}, "PBE0-D3(BJ) against ωB97M-V": {"on_each_member's_sign": {"agree": 3, "disagree": 0}, "on_each_pair's_order": {"agree": 3, "disagree": 0}, "mean_difference": -0.0567, "mean_absolute_difference_as_percent_of_the_mean_size": 2.0, "mean_absolute_difference_in_changes_between_members_as_percent_of_their_mean_size": 2.7}, "r²SCAN-D4 against ωB97M-V": {"on_each_member's_sign": {"agree": 3, "disagree": 0}, "on_each_pair's_order": {"agree": 3, "disagree": 0}, "mean_difference": -0.0667, "mean_absolute_difference_as_percent_of_the_mean_size": 2.3, "mean_absolute_difference_in_changes_between_members_as_percent_of_their_mean_size": 2.7}, "B2GP-PLYP-D3(BJ) against ωB97M-V": {"on_each_member's_sign": {"agree": 3, "disagree": 0}, "on_each_pair's_order": {"agree": 3, "disagree": 0}, "mean_difference": 0.25, "mean_absolute_difference_as_percent_of_the_mean_size": 8.6, "mean_absolute_difference_in_changes_between_members_as_percent_of_their_mean_size": 3.5}}}]}